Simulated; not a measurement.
{"formula": "KGe(CO3)(PO4)", "space_group": "P2_1", "property": "spin–orbit splittings at the band edges", "method": {"name": "r²SCAN with spin–orbit coupling", "program": "dft", "known_error": "In our tests on 11 semiconductors with no atom heavier than tellurium, r²SCAN's split-off energies were typically 5% under the measured ones (in Carrier and Wei, arXiv:cond-mat/0403409), while its gaps are usually too narrow, and its spin splittings have had only one test against measurement (Sakano et al., arXiv:1205.3005)."}, "notes": ["The bands, and so the gap, were made self-consistent with spin–orbit coupling, with no atom moved.", "Coordinates of k are in the reciprocal axes of the conventional cell.", "The remaining notes are on the crystal's structure and ground state.", "The gap in r²SCAN is typically 20 to 30% too narrow, by our tests."], "values": {"r²SCAN_gap_without_the_coupling_eV": 5.03, "r²SCAN_gap_with_the_coupling_eV": 5.04, "valence_top_at": "near k = (0.33, 0.42, 0.17)", "conduction_bottom_at": "Γ", "valence_spin_splitting_meV": 0, "conduction_spin_splitting_meV": 0, "conduction_spin_splitting_coefficient_α_eV_Å": "under 0.05"}, "structure": {"cell": {"a": 4.948, "b": 6.138, "c": 9.386, "beta": 98.93}, "sites": [["K", "2a", 0.0939, 0, 0.1513], ["Ge", "2a", 0.2727, 0.9316, 0.655], ["C", "2a", 0.462, 0.9286, 0.8998], ["P", "2a", 0.2979, 0.4295, 0.5618], ["O", "2a", 0.0904, 0.4284, 0.4239], ["O", "2a", 0.1956, 0.928, 0.8502], ["O", "2a", 0.2649, 0.2356, 0.6597], ["O", "2a", 0.2655, 0.625, 0.6586], ["O", "2a", 0.3986, 0.4271, 0.21], ["O", "2a", 0.4122, 0.9307, 0.481], ["O", "2a", 0.4366, 0.4294, 0.9725]], "relaxed_in": "r²SCAN", "starting_structure": "a calculated one from the Alexandria database"}, "ground_state": {"method": "r²SCAN", "program": "dft", "energy_above_hull_meV_per_atom": 12, "magnetic_order": "none"}, "notes_on_the_results": {"notes": ["Without the coupling, neither edge is a threefold level that lies clear of the other bands, so no split-off energy is given.", "Spins at the valence edge: the band's two branches lie within 1 meV of each other. The edge is a valley away from the k-points at which time reversal makes them meet, so it has no linear coefficient.", "Spins at the conduction edge: the band's two branches lie within 1 meV of each other. Near Γ they have no splitting that is linear in k, or one with a coefficient under 0.05 eV Å."]}, "run_times": {"this_property": ["r²SCAN+SOC single point with band energies (22 atoms, 36 k-points, with a search for the band edges over many further k-points): 94 s on 16 vCPUs (Intel Xeon)."]}}